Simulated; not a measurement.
{"formula": "PdTe", "space_group": "R3m", "property": "electric field gradients and quadrupole couplings", "method": {"name": "r²SCAN", "program": "our DFT code", "known_error": "In our tests on 74 crystals, 83 quadrupole couplings of various elements lay typically 10% from the measured ones, and within 25% four times in five, though small ones can be far off."}, "notes": ["The gradients are for atoms at rest. Vzz is the tensor's principal value of largest size. A coupling is the size of eQVzz/h, for the isotope's tabulated quadrupole moment Q (Stone, IAEA, INDC(NDS)-0833, 2021).", "Spin–orbit coupling is left out, which can move the gradients at and beside Te. In our tests it moved some heavy elements' by next to nothing, and Bi's in Bi₂Se₃ by over half.", "The gradient at Pd is what is left of large parts that cancel. In our repeats of gradients over 0.3 × 10²¹ V/m² that passed our other checks, our DFT code's and VASP's sizes differed by over a quarter at 3 of 36 sites of Pd and 12 of 55 of Pt."], "caution": "Some of these results are doubtful; see the notes after them.", "values": {"sites": {"Pd": {"Vzz_1e21_V_per_m2": -5.42, "asymmetry": 0.41, "Vzz_axis": "at right angles to c (towards a neighbouring Te)", "isotope": "105Pd", "quadrupole_coupling_size_MHz": 86.4, "highest_NQR_line_MHz": 25.1}, "Te": {"Vzz_1e21_V_per_m2": 4.36, "asymmetry": 0.33}}}, "structure": {"cell": {"a": 11.194, "c": 3.769}, "sites": [["Pd", "9b", 0.0848, 0.9152, 0], ["Te", "9b", 0.2202, 0.7798, 0.154]], "relaxed_in": "r²SCAN", "starting_structure": "a calculated one from the Open Quantum Materials Database"}, "ground_state": {"method": "r²SCAN", "program": "our DFT code", "energy_above_hull_meV_per_atom": 5, "magnetic_order": "none"}, "notes_on_the_results": {"notes": ["By Löwdin's projections, Pd's d orbitals hold 9.28 electrons, and dxy + dx²−y² − (dxz + dyz)/2 − dz² is −0.12, with z along the axis of Vzz. These counts move charge from anions to cations, so they compare only between sites with like neighbours, and to about 0.03 electron. A positive imbalance makes Vzz more positive, but uneven p orbitals, which aren't counted, often outweigh it.", "At Te, a coarser mesh of k-points may change the gradient by up to a quarter, or by 0.04 × 10²¹ V/m² where it is small."]}, "run_times": {"this_property": ["Our DFT code, r²SCAN single point with electric field gradients (6 atoms, 3,456 k-points): 21 s on 16 vCPUs (AMD EPYC).", "Our DFT code, r²SCAN single point with electric field gradients (6 atoms, 1,458 k-points): 35 s on 4 vCPUs (AMD EPYC).", "Our DFT code, r²SCAN single point (6 atoms, 686 k-points): 30 s on 4 vCPUs (AMD EPYC).", "Together these used 9.9 vCPU-minutes."]}}